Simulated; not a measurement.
{"formula": "Y4Pd12Ga", "space_group": "Im-3m", "property": "electric field gradients and quadrupole couplings", "method": {"name": "r²SCAN", "program": "our DFT code", "known_error": "In our tests on 74 crystals, 83 quadrupole couplings of various elements lay typically 10% from the measured ones, and within 25% four times in five, though small ones can be far off."}, "notes": ["The gradients are for atoms at rest. Vzz is the tensor's principal value of largest size. A coupling is the size of eQVzz/h, for the isotope's tabulated quadrupole moment Q (Stone, IAEA, INDC(NDS)-0833, 2021). A site's number counts its element's sites in the structure's order."], "caution": "Some of these results are doubtful; see the notes after them.", "structure": {"cell": {"a": 8.392}, "sites": [["Y", "8c", 0.25, 0.25, 0.25], ["Pd", "12d", 0.25, 0, 0.5], ["Pd", "12e", 0.2859, 0, 0], ["Ga", "2a", 0, 0, 0]], "relaxed_in": "r²SCAN", "starting_structure": "a calculated one from the Alexandria database"}, "values": {"sites": {"Y": {"Vzz_1e21_V_per_m2": 0.15, "asymmetry": 0.0}, "Pd1": {"Vzz_1e21_V_per_m2": -9.16, "asymmetry": 0.0, "Vzz_axis": "along ⟨100⟩", "isotope": "105Pd", "quadrupole_coupling_size_MHz": 146, "highest_NQR_line_MHz": 43.9}, "Pd2": {"Vzz_1e21_V_per_m2": -4.35, "asymmetry": 0.0, "Vzz_axis": "along ⟨100⟩ (towards a neighbouring Ga)", "isotope": "105Pd", "quadrupole_coupling_size_MHz": 69.5, "highest_NQR_line_MHz": 20.8}, "Ga": {"Vzz_1e21_V_per_m2": 0.0}}}, "ground_state": {"method": "r²SCAN", "program": "our DFT code", "energy_above_hull_meV_per_atom": 0, "magnetic_order": "none"}, "notes_on_the_results": {"notes": ["By Löwdin's projections, Pd1's d orbitals hold 9.37 electrons, and dxy + dx²−y² − (dxz + dyz)/2 − dz² is +0.02, with z along the axis of Vzz; Pd2's d orbitals hold 9.37 electrons, and dxy + dx²−y² − (dxz + dyz)/2 − dz² is +0.05, with z along the axis of Vzz. These counts move charge from anions to cations, so they compare only between sites with like neighbours, and to about 0.03 electron. A positive imbalance makes Vzz more positive, but uneven p orbitals, which aren't counted, often outweigh it.", "The gradient at Pd1 and Pd2 is what is left of large parts that cancel. In our repeats of gradients over 0.3 × 10²¹ V/m² that passed our other checks, our DFT code's and VASP's sizes differed by over a quarter at 3 of 36 sites of Pd and 12 of 55 of Pt.", "At Y, a coarser mesh of k-points may change the gradient by up to a quarter, or by 0.04 × 10²¹ V/m² where it is small."]}, "run_times": {"this_property": ["Our DFT code, r²SCAN single point with electric field gradients (17 atoms, 9×9×9 k-mesh): 12 s on 16 vCPUs (Intel Xeon).", "Our DFT code, r²SCAN single point with electric field gradients (17 atoms, 7×7×7 k-mesh): 18 s on 4 vCPUs (AMD EPYC).", "Our DFT code, r²SCAN single point (17 atoms, 7×7×7 k-mesh): 25 s on 4 vCPUs (AMD EPYC).", "Together these used 6.1 vCPU-minutes."]}}